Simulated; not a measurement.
{"formula": "K2MnSi4O10", "space_group": "P-1", "property": "electric field gradients and quadrupole couplings", "method": {"name": "r²SCAN+U (U = 1.7 eV on Mn)", "program": "dft", "known_error": "In our tests on 74 crystals, none a known magnet or with a U, 83 quadrupole couplings lay typically 10% from the measured ones, but small ones can be far off, and in four salts with nearly degenerate d orbitals Fe's Mössbauer splittings were mostly 1.6 to 3 times too large."}, "notes": ["The gradients are for atoms at rest. Vzz is the tensor's principal value of largest size. A coupling is the size of eQVzz/h, for the isotope's tabulated quadrupole moment Q (Stone, IAEA, INDC(NDS)-0833, 2021). A site's number counts its element's sites in the structure's order.", "The gradients are those of the magnetic state, whose order, uneven filling of the orbitals or slight distortion can give a site a gradient or an asymmetry that the structure's symmetry forbids. Where it makes a site's atoms differ, the largest is given. An NQR line leaves out the hyperfine field of that order, which would split it.", "The remaining notes are on the crystal's structure and ground state.", "In our tests on oxides of divalent Mn or Ni, the gap in r²SCAN with a U was mostly too narrow, by up to 1.8 eV.", "r²SCAN+U can choose the wrong magnetic order, or give one to a crystal that really has none."], "caution": "Some of these results are doubtful; see the notes after them.", "values": {"sites": {"K1": {"Vzz_1e21_V_per_m2": 2.21, "asymmetry": 0.66, "isotope": "39K", "quadrupole_coupling_size_MHz": 3.22, "highest_NQR_line_MHz": 1.72}, "K2": {"Vzz_1e21_V_per_m2": -4.48, "asymmetry": 0.89, "isotope": "39K", "quadrupole_coupling_size_MHz": 6.53, "highest_NQR_line_MHz": 3.67}, "Mn": {"Vzz_1e21_V_per_m2": -5.11, "asymmetry": 0.53, "Vzz_axis": "at 16° to its shortest bond (to O)", "isotope": "55Mn", "quadrupole_coupling_size_MHz": 40.8, "highest_NQR_line_MHz": 11.7}, "Si1": {"Vzz_1e21_V_per_m2": -2.77, "asymmetry": 0.34}, "Si2": {"Vzz_1e21_V_per_m2": -3.67, "asymmetry": 0.07}, "Si3": {"Vzz_1e21_V_per_m2": -3.59, "asymmetry": 0.08}, "Si4": {"Vzz_1e21_V_per_m2": -3.72, "asymmetry": 0.1}, "O1": {"Vzz_1e21_V_per_m2": 7.91, "asymmetry": 0.25, "isotope": "17O", "quadrupole_coupling_size_MHz": 4.9, "highest_NQR_line_MHz": 1.45}, "O2": {"Vzz_1e21_V_per_m2": 4.35, "asymmetry": 0.79, "isotope": "17O", "quadrupole_coupling_size_MHz": 2.69, "highest_NQR_line_MHz": 0.738}, "O3": {"Vzz_1e21_V_per_m2": 8.09, "asymmetry": 0.23, "isotope": "17O", "quadrupole_coupling_size_MHz": 5.0, "highest_NQR_line_MHz": 1.49}, "O4": {"Vzz_1e21_V_per_m2": 5.05, "asymmetry": 0.59, "isotope": "17O", "quadrupole_coupling_size_MHz": 3.13, "highest_NQR_line_MHz": 0.886}, "O5": {"Vzz_1e21_V_per_m2": 8.26, "asymmetry": 0.46, "isotope": "17O", "quadrupole_coupling_size_MHz": 5.11, "highest_NQR_line_MHz": 1.48}, "O6": {"Vzz_1e21_V_per_m2": 8.48, "asymmetry": 0.21, "isotope": "17O", "quadrupole_coupling_size_MHz": 5.25, "highest_NQR_line_MHz": 1.56}, "O7": {"Vzz_1e21_V_per_m2": 7.86, "asymmetry": 0.33, "isotope": "17O", "quadrupole_coupling_size_MHz": 4.86, "highest_NQR_line_MHz": 1.43}, "O8": {"Vzz_1e21_V_per_m2": 5.17, "asymmetry": 0.2, "isotope": "17O", "quadrupole_coupling_size_MHz": 3.2, "highest_NQR_line_MHz": 0.953}, "O9": {"Vzz_1e21_V_per_m2": 4.24, "asymmetry": 0.7, "isotope": "17O", "quadrupole_coupling_size_MHz": 2.63, "highest_NQR_line_MHz": 0.73}, "O10": {"Vzz_1e21_V_per_m2": 9.03, "asymmetry": 0.26, "isotope": "17O", "quadrupole_coupling_size_MHz": 5.59, "highest_NQR_line_MHz": 1.66}}}, "structure": {"cell": {"a": 7.121, "b": 8.225, "c": 10.097, "alpha": 104.54, "beta": 101.35, "gamma": 113.29}, "sites": [["K", "2i", 0.1726, 0.3109, 0.499], ["K", "2i", 0.2306, 0.7331, 0.917], ["Mn", "2i", 0.2486, 0.1981, 0.0909], ["Si", "2i", 0.1132, 0.8775, 0.2393], ["Si", "2i", 0.2755, 0.6019, 0.2941], ["Si", "2i", 0.311, 0.1277, 0.7591], ["Si", "2i", 0.424, 0.8108, 0.6316], ["O", "2i", 0.0781, 0.1247, 0.6919], ["O", "2i", 0.0834, 0.9199, 0.0936], ["O", "2i", 0.1144, 0.6728, 0.2133], ["O", "2i", 0.1742, 0.3788, 0.2247], ["O", "2i", 0.2775, 0.9185, 0.6642], ["O", "2i", 0.2903, 0.659, 0.4647], ["O", "2i", 0.3409, 0.0384, 0.3685], ["O", "2i", 0.3788, 0.169, 0.9269], ["O", "2i", 0.4502, 0.7051, 0.739], ["O", "2i", 0.4816, 0.2844, 0.7115]], "relaxed_in": "r²SCAN+U (U = 1.7 eV on Mn)", "starting_structure": "a guess, made by putting other elements into another crystal's structure, and relaxing or resizing it with learned potentials"}, "ground_state": {"method": "r²SCAN+U", "program": "dft", "energy_above_hull_meV_per_atom": 0, "magnetic_order": "ferromagnetic", "kind_of_order_is_decided_in_this_method": false}, "notes_on_the_results": {"notes": ["By Löwdin's projections, Mn's d orbitals hold 5.21 electrons, and dxy + dx²−y² − (dxz + dyz)/2 − dz² is −0.02, with z along the axis of Vzz. These counts move charge from anions to cations, so they compare only between sites with like neighbours, and to about 0.03 electron. A positive imbalance makes Vzz more positive, but uneven p orbitals, which aren't counted, often outweigh it.", "Where the asymmetry is near 1, Vzz's sign and axis say little.", "The remaining notes are on the crystal's structure and ground state.", "The magnetic order is undecided, since the lowest states are too close to rank with confidence.", "The gap depends on the order: in r²SCAN+U and on the same k-points, another state, with opposed spins and no net moment, has a gap that is 0.16 eV wider."]}, "run_times": {"this_property": ["r²SCAN+U single point with electric field gradients (34 atoms, 96 k-points, spin-polarised): 1.8 min on 16 vCPUs (Intel Xeon).", "r²SCAN+U single point (34 atoms, 96 k-points, spin-polarised): 81 s on 16 vCPUs (AMD EPYC).", "Together these used 50 vCPU-minutes."]}}